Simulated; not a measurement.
{"material": "amorphous Ta₀.₆Hf₀.₄O₂.₃ on monolayer MoS₂", "family": "amorphous insulators on monolayer channels", "design": {"channel": "MoS2", "host": "Ta", "guest": "Hf", "share": 0.4, "nitrogen": 0}, "what": "one cell of amorphous Ta₀.₆Hf₀.₄O₂.₃", "formula": "Hf12Ta18O69", "method": "Quenched from the melt with the learned potential PET-MAD, which also gave the vibrations, and relaxed with its cell in r²SCAN (our DFT code). The gap with vibrations is from one snapshot, so its difference from the gap at rest is noisy. A gap is at Γ. It passes over one filled level for every 20 anions, and up to as many empty ones that are spread over fewer than ten atoms. The optical permittivity is from r²SCAN in VASP.", "check_against_measurements": {"summary": "This method failed its check, against 20 barriers for holes by photoemission on MoS₂ and WS₂ of one or more layers. A change of insulator was 1.31 eV off (root mean square), where 0.5 was allowed and predicting no change gives 1.28. The values were 1.0 eV off, and the worst, one each of TiO₂ and ZnO, 2.5 eV. Three changes of channel on silica were 0.95 eV off, against 0.57. Six conduction edges by internal photoemission were from 0.4 eV too low to 1.4 eV too high. These figures are from before hydrogen was tethered to the anions in the melt. The channel's gap, which the barrier for electrons subtracts, is unchecked, as are the density, the permittivity and the bonds.", "properties": {}}, "caveats": ["By our own rule, a cell is partly crystallised if its cations' strongest Bragg peak is over half a perfect crystal's. Glassy ones have 0.15 to 0.4 of it, and some lie between.", "The hybrid's gaps of these glasses can miss those of real films by about 2 eV either way. Silica's is 9.9 eV against a measured 8.9 (Afanas'ev and Stesmans, 2000)."], "quench_ps": 13.8, "partly_crystallised": false, "density_g_cm3": 7.54, "optical_permittivity_zz": 4.022, "gap_ev": {"r2scan": 3.964, "hse06": 5.011, "dielectric_dependent_pbe0": 5.767, "dielectric_dependent_pbe0_with_vibrations": 5.575}, "cations": {"Hf": {"anions_around": 6.0, "median_bond_angstrom": 2.105}, "Ta": {"anions_around": 5.778, "median_bond_angstrom": 1.976}}, "largest_force_left_ev_angstrom": 0.039, "structure_from_learned_potential": {"lattice_angstrom": [[11.305, 0.0, 0.0], [0.0, 11.305, 0.0], [0.0, 0.0, 11.305]], "sites_fractional": [["O", 0.0083, 0.5497, 0.6259], ["O", 0.4676, 0.393, 0.1887], ["O", 0.9019, 0.9089, 0.5715], ["Hf", 0.3791, 0.507, 0.2868], ["Hf", 0.6664, 0.6369, 0.3532], ["O", 0.1342, 0.5686, 0.0248], ["Ta", 0.0373, 0.4173, 0.2615], ["Hf", 0.6284, 0.1147, 0.3398], ["O", 0.5253, 0.1632, 0.1938], ["O", 0.2764, 0.2185, 0.1612], ["Ta", 0.8923, 0.0083, 0.9634], ["O", 0.9914, 0.7539, 0.7476], ["O", 0.7198, 0.7684, 0.9543], ["Hf", 0.888, 0.5021, 0.5033], ["O", 0.5224, 0.3, 0.9412], ["O", 0.2232, 0.1975, 0.4207], ["O", 0.3308, 0.6546, 0.1864], ["O", 0.2569, 0.5795, 0.5796], ["O", 0.5627, 0.0648, 0.8173], ["O", 0.6613, 0.2833, 0.7384], ["Ta", 0.1014, 0.2465, 0.5395], ["Ta", 0.2055, 0.0911, 0.8037], ["O", 0.6147, 0.2478, 0.4467], ["O", 0.8645, 0.1373, 0.8655], ["O", 0.018, 0.2429, 0.2548], ["O", 0.832, 0.6664, 0.4712], ["O", 0.948, 0.9186, 0.3304], ["O", 0.7994, 0.749, 0.2535], ["Ta", 0.471, 0.0095, 0.1255], ["O", 0.5252, 0.5177, 0.6092], ["Ta", 0.5111, 0.218, 0.798], ["O", 0.0139, 0.3599, 0.4442], ["Hf", 0.6029, 0.8843, 0.8562], ["O", 0.5142, 0.7452, 0.8085], ["Hf", 0.6326, 0.3705, 0.5654], ["Ta", 0.1197, 0.1843, 0.1125], ["Ta", 0.355, 0.4333, 0.5991], ["O", 0.7992, 0.1245, 0.2953], ["O", 0.8633, 0.3655, 0.8791], ["Ta", 0.7627, 0.9725, 0.6228], ["O", 0.9937, 0.2543, 0.6735], ["O", 0.7357, 0.6798, 0.7183], ["Ta", 0.2738, 0.0542, 0.3532], ["Ta", 0.841, 0.7317, 0.8326], ["Hf", 0.0782, 0.941, 0.5808], ["Ta", 0.126, 0.6641, 0.6325], ["O", 0.0837, 0.3412, 0.0786], ["O", 0.7836, 0.914, 0.794], ["O", 0.7934, 0.1264, 0.6457], ["O", 0.9687, 0.0762, 0.0987], ["O", 0.6219, 0.758, 0.4727], ["O", 0.5, 0.5868, 0.3719], ["O", 0.8077, 0.3852, 0.6195], ["O", 0.7561, 0.9763, 0.0378], ["O", 0.1324, 0.0582, 0.2439], ["O", 0.6742, 0.998, 0.4751], ["Ta", 0.1869, 0.6926, 0.1222], ["Hf", 0.5564, 0.6904, 0.6498], ["O", 0.3396, 0.9661, 0.2103], ["O", 0.4402, 0.0386, 0.4098], ["Ta", 0.2359, 0.4984, 0.8875], ["O", 0.1848, 0.8302, 0.6762], ["O", 0.715, 0.4769, 0.4339], ["O", 0.1356, 0.1457, 0.9472], ["O", 0.2083, 0.9469, 0.4503], ["O", 0.2145, 0.3401, 0.6165], ["O", 0.3634, 0.4112, 0.438], ["O", 0.4218, 0.7827, 0.579], ["O", 0.2656, 0.9485, 0.8482], ["O", 0.9777, 0.5519, 0.3515], ["O", 0.1061, 0.4159, 0.8498], ["O", 0.0089, 0.1028, 0.4666], ["O", 0.6038, 0.8966, 0.6597], ["O", 0.9243, 0.4707, 0.149], ["O", 0.3167, 0.3995, 0.0011], ["O", 0.4114, 0.1144, 0.0115], ["O", 0.1939, 0.8074, 0.0037], ["Hf", 0.9727, 0.4584, 0.9789], ["Ta", 0.4163, 0.2836, 0.077], ["O", 0.17, 0.0998, 0.6341], ["O", 0.0776, 0.7335, 0.2313], ["O", 0.3403, 0.1872, 0.7936], ["O", 0.3495, 0.4784, 0.7727], ["Ta", 0.843, 0.2658, 0.7493], ["O", 0.6006, 0.948, 0.2344], ["Ta", 0.9576, 0.0771, 0.3064], ["Hf", 0.5159, 0.8965, 0.4961], ["O", 0.0686, 0.7591, 0.5017], ["Hf", 0.6824, 0.813, 0.1321], ["O", 0.1896, 0.4731, 0.2586], ["O", 0.9696, 0.8546, 0.9435], ["O", 0.8983, 0.6057, 0.9194], ["O", 0.0553, 0.982, 0.7775], ["Hf", 0.9474, 0.7403, 0.3566], ["O", 0.4669, 0.3014, 0.6428], ["O", 0.6005, 0.6778, 0.1889], ["O", 0.1832, 0.6577, 0.8127], ["Ta", 0.1244, 0.8315, 0.8464], ["O", 0.5278, 0.8892, 0.0219]]}, "structure_after_r2scan": {"lattice_angstrom": [[11.202, 0.091, -0.347], [0.091, 11.523, 0.237], [-0.347, 0.237, 11.111]], "sites_fractional": [["O", 0.0231, 0.5566, 0.6327], ["O", 0.4799, 0.3641, 0.2051], ["O", 0.9075, 0.9159, 0.5885], ["Hf", 0.3942, 0.4945, 0.2797], ["Hf", 0.6829, 0.6311, 0.348], ["O", 0.1244, 0.567, 0.0151], ["Ta", 0.0377, 0.4186, 0.2627], ["Hf", 0.6299, 0.1377, 0.3446], ["O", 0.5387, 0.1451, 0.1766], ["O", 0.2833, 0.2124, 0.1852], ["Ta", 0.8893, 0.0005, 0.9648], ["O", 0.9909, 0.7388, 0.7703], ["O", 0.7017, 0.7686, 0.946], ["Hf", 0.9033, 0.4971, 0.5089], ["O", 0.516, 0.286, 0.9411], ["O", 0.2249, 0.1983, 0.4368], ["O", 0.3465, 0.6442, 0.1802], ["O", 0.2639, 0.5947, 0.5919], ["O", 0.5572, 0.0667, 0.803], ["O", 0.6599, 0.287, 0.7374], ["Ta", 0.1022, 0.2404, 0.5508], ["Ta", 0.2073, 0.0867, 0.8197], ["O", 0.6217, 0.2648, 0.4471], ["O", 0.8385, 0.1307, 0.8714], ["O", 0.0136, 0.2441, 0.2543], ["O", 0.8474, 0.6607, 0.4682], ["O", 0.9704, 0.9234, 0.3522], ["O", 0.8042, 0.7605, 0.2493], ["Ta", 0.4618, 0.0008, 0.1223], ["O", 0.5195, 0.525, 0.6109], ["Ta", 0.5067, 0.2196, 0.7884], ["O", 0.0133, 0.3568, 0.4458], ["Hf", 0.5887, 0.886, 0.8357], ["O", 0.4938, 0.7584, 0.7805], ["Hf", 0.633, 0.3866, 0.5653], ["Ta", 0.1221, 0.1904, 0.1161], ["Ta", 0.3488, 0.4433, 0.6018], ["O", 0.7958, 0.1276, 0.2821], ["O", 0.8748, 0.3464, 0.8872], ["Ta", 0.7625, 0.977, 0.6223], ["O", 0.9913, 0.2499, 0.6789], ["O", 0.7252, 0.6961, 0.7116], ["Ta", 0.2841, 0.074, 0.3508], ["Ta", 0.8315, 0.7297, 0.8391], ["Hf", 0.078, 0.941, 0.5397], ["Ta", 0.1318, 0.6747, 0.647], ["O", 0.0914, 0.3495, 0.0902], ["O", 0.7759, 0.9188, 0.7965], ["O", 0.7868, 0.1302, 0.64], ["O", 0.9726, 0.0797, 0.0965], ["O", 0.6338, 0.7496, 0.4595], ["O", 0.5226, 0.56, 0.3687], ["O", 0.8092, 0.3966, 0.6331], ["O", 0.7657, 0.9615, 0.0555], ["O", 0.1338, 0.0645, 0.2482], ["O", 0.6863, 0.0028, 0.457], ["Ta", 0.1866, 0.6654, 0.1365], ["Hf", 0.5454, 0.7017, 0.6273], ["O", 0.3375, 0.9649, 0.2155], ["O", 0.4581, 0.0654, 0.3958], ["Ta", 0.2365, 0.4969, 0.8893], ["O", 0.1518, 0.8473, 0.6894], ["O", 0.7322, 0.4741, 0.433], ["O", 0.1496, 0.1691, 0.9533], ["O", 0.2325, 0.9607, 0.4512], ["O", 0.2114, 0.3445, 0.6173], ["O", 0.3436, 0.4285, 0.4355], ["O", 0.4249, 0.7936, 0.522], ["O", 0.2641, 0.9422, 0.862], ["O", 0.9826, 0.5509, 0.3494], ["O", 0.1038, 0.42, 0.8474], ["O", 0.0075, 0.1104, 0.46], ["O", 0.6022, 0.9002, 0.6331], ["O", 0.9188, 0.4663, 0.1473], ["O", 0.3195, 0.4, 0.0184], ["O", 0.3844, 0.1135, 0.0145], ["O", 0.1842, 0.7893, 0.017], ["Hf", 0.9728, 0.4569, 0.975], ["Ta", 0.4194, 0.273, 0.0799], ["O", 0.1483, 0.0849, 0.6506], ["O", 0.0887, 0.732, 0.2398], ["O", 0.3378, 0.1802, 0.7826], ["O", 0.3492, 0.458, 0.7819], ["Ta", 0.8407, 0.26, 0.7515], ["O", 0.5788, 0.9145, 0.246], ["Ta", 0.9553, 0.0813, 0.2956], ["Hf", 0.5328, 0.8948, 0.4404], ["O", 0.078, 0.7636, 0.4996], ["Hf", 0.6726, 0.8082, 0.1233], ["O", 0.1838, 0.4977, 0.2436], ["O", 0.9484, 0.8347, 0.9548], ["O", 0.8676, 0.5902, 0.919], ["O", 0.0456, 0.9952, 0.8533], ["Hf", 0.9558, 0.7398, 0.3519], ["O", 0.4636, 0.3086, 0.6322], ["O", 0.6138, 0.6611, 0.1776], ["O", 0.2054, 0.6559, 0.8165], ["Ta", 0.107, 0.8367, 0.8651], ["O", 0.5224, 0.8977, 0.009]]}, "run_times": ["r²SCAN and HSE06 on the channel in our DFT code, 2 runs (3 to 12 atoms): 8 to 30 s each on 16 vCPUs (AMD EPYC, Intel Xeon).", "melt, quench and vibrations of the glass with PET-MAD, 6 runs (99 atoms): 2,014 to 2,420 s each on 4 vCPUs (AMD EPYC).", "r²SCAN relaxation of the glass in our DFT code, 6 runs (99 atoms): 110 to 450 s each on 16 vCPUs (AMD EPYC, Intel Xeon).", "levels of the glass in our DFT code, once with HSE06 and twice with dielectric-dependent PBE0, 6 runs (99 atoms): 310 to 580 s each on 16 vCPUs (AMD EPYC, Intel Xeon).", "melt and quench of the film with PET-MAD, 16 runs (121 atoms): 1,759 to 2,041 s each on 4 vCPUs (AMD EPYC).", "relaxation of the sheet on the film with PET-MAD and D3, 16 runs (157 atoms): 407 to 778 s each on 4 vCPUs (AMD EPYC, Intel Xeon).", "r²SCAN+rVV10 relaxation of the stack in our DFT code, 16 runs (157 atoms): 81 to 252 s each on 16 vCPUs (AMD EPYC, Intel Xeon)."]}